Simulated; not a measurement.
{"formula": "Cs5Nb2S4Cl9", "space_group": "Immm", "property": "effective masses", "method": {"name": "r²SCAN+rVV10 without spin–orbit coupling or phonons, as the bare bands' conductivity masses, averaged over each edge's carriers at 300 K", "program": "The DFT code and BoltzTraP2 26.3.1"}, "notes": ["A carrier's mass is the harmonic mean over directions.", "The distance to the next band is the least at one k-point, among the states within 0.1 eV of the edge.", "Values are capped at 50 mₑ. A heavier mass is only rough, and the interpolation's noise can make it far too light.", "Coordinates of k are in the reciprocal axes of the conventional cell.", "The remaining notes are on the crystal's structure and ground state.", "The gap in r²SCAN+rVV10 is typically 20 to 30% too narrow, by our tests."], "caution": "Some of these results are doubtful; see the notes after them.", "structure": {"cell": {"a": 7.167, "b": 10.336, "c": 16.25}, "sites": [["Cs", "2a", 0, 0, 0], ["Cs", "8l", 0, 0.2798, 0.3369], ["Nb", "4j", 0.5, 0, 0.4106], ["S", "8n", 0.2475, 0.4029, 0], ["Cl", "2b", 0, 0.5, 0.5], ["Cl", "8l", 0, 0.254, 0.1295], ["Cl", "8m", 0.2596, 0, 0.2962]], "relaxed_in": "r²SCAN+rVV10", "starting_structure": "a calculated one from the Materials Project"}, "values": {"electron_mass_mₑ": 5.6, "electron_masses_by_direction_mₑ": {"along a": 1.9, "along c": "over 50", "along b": "over 50"}, "electron_density_of_states_mass_mₑ": 9.4, "effective_density_of_conduction_states_at_300_K_per_cm3": 7.3e+20, "conduction_bottom_at": "zone-boundary point k = (0.5, 0.5, 0)", "distance_to_the_next_conduction_band_eV": 0.29, "hole_mass_mₑ": 2.8, "hole_masses_by_direction_mₑ": {"along a": 0.94, "along c": "over 50", "along b": "over 50"}, "hole_density_of_states_mass_mₑ": 7.2, "effective_density_of_valence_states_at_300_K_per_cm3": 4.8e+20, "valence_top_at": "zone-boundary point k = (0.5, 0.5, 0)", "distance_to_the_next_valence_band_eV": 0.99}, "ground_state": {"method": "r²SCAN+rVV10", "program": "dft", "energy_above_hull_meV_per_atom": 0, "magnetic_order": "none"}, "notes_on_the_results": {"notes": ["Electrons, whose edge lies at the zone-boundary point k = (0.5, 0.5, 0): 1.88 mₑ along a, 320 along c and 720 along b, with a harmonic mean of 5.60. Their density-of-states mass, with all bands and valleys, is 9.43 mₑ. At the edge's own wavevector, the next band lies 0.48 eV higher. Among the states within 0.1 eV of the edge, that vertical distance falls to about 0.29 eV.", "Holes, whose edge lies at the zone-boundary point k = (0.5, 0.5, 0): 0.94 mₑ along a, 380 along c and 670 along b, with a harmonic mean of 2.82. Their density-of-states mass, with all bands and valleys, is 7.20 mₑ. At the edge's own wavevector, the next band lies 1.07 eV lower. Among the states within 0.1 eV of the edge, that vertical distance falls to about 0.99 eV."], "on_the_method": {"known_error": "We have no test on bands as narrow as its electrons', whose masses depend strongly on the functional, and whose real carriers often hop as small polarons, while in our tests the holes' masses of nine semiconductors were 13% off HSE06's."}}, "run_times": {"this_property": ["r²SCAN+rVV10 single point with band energies, 5 runs (20 atoms, 24 k-points): from 12 s (bands at 24 k-points) to 48 s (bands at 320 k-points) on 16 vCPUs (AMD EPYC), summing to 2.6 min.", "r²SCAN+rVV10 single point with band energies (20 atoms, 24 k-points, bands at 1 k-point): 15 s on 4 vCPUs (AMD EPYC).", "BoltzTraP2, band interpolation and Boltzmann transport (20 atoms, 5 bands, 374 irreducible k-points): 4 s on 4 vCPUs (AMD EPYC).", "Together these used 43 vCPU-minutes."]}}